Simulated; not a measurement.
{"formula": "MnGa2Se4", "space_group": "P-42m", "property": "relaxed structure and formation energy", "method": {"name": "r²SCAN+rVV10", "program": "dft"}, "notes": ["A learned potential took the relaxation's first steps, and DFT finished it. No distortion of lower symmetry was looked for, except any that an order of spins or orbitals brings, so the crystal may be unstable against one.", "The hull is built from a list of measured and predicted phases of these elements, in the same method. Most of those were relaxed by a learned potential and then loosely by DFT, which in a few left the potential's cell as it was.", "In our tests the cohesive energies of 22 transition metals missed by 0.4 eV per atom on average, and a compound carries its elements' errors in proportion.", "Its gap is called direct or indirect in the zone of the magnetic cell, which is twice as large as the crystal's primitive cell and folds its bands.", "Without a U, the gap in r²SCAN+rVV10 of a compound with moments on an open d shell can be several times too narrow.", "r²SCAN+rVV10 can choose the wrong magnetic order, or give one to a crystal that really has none."], "values": {"formation_energy_eV_per_atom": -0.76, "energy_above_hull_meV_per_atom": 11, "cohesive_energy_eV_per_atom": 3.66, "band_gap_eV": 1.17, "gap_is_direct": false, "least_direct_gap_eV": 1.21, "density_g_per_cm3": 4.93, "volume_Å3_per_atom": 24.53, "magnetic_order": "antiferromagnetic", "kind_of_order_is_decided_in_this_method": true, "net_moment_μB_per_formula_unit": 0.0, "dimensions_of_bonding": 3, "is_polar": false, "nearest_neighbours_Å": {"Ga–Se": 2.42, "Mn–Se": 2.52}, "neighbours": {"Mn": "4 Se at 2.52 Å [MnSe₄ tetrahedron]", "Ga": "4 Se at 2.42 Å [GaSe₄ tetrahedron, angles 106 to 117°]", "Se": "2 Ga at 2.42 Å and 1 Mn at 2.52 Å"}, "shortest_distances_of_other_pairs_Å": {"Ga–Ga": 3.85, "Mn–Ga": 3.98}, "lowest_mixture_of_other_formulas": [{"formula": "Ga2Se3", "space_group": "Cc", "share_of_atoms": 0.714, "formation_energy_eV_per_atom": -0.694, "structure_is_from": "the Materials Project"}, {"formula": "MnSe", "space_group": "P6_3/mmc", "share_of_atoms": 0.286, "formation_energy_eV_per_atom": -0.93, "structure_is_from": "the Materials Project"}], "energy_above_that_mixture_meV_per_atom": 2}, "measured": ["Measured on MnGa2Se4 (defective chalcopyrite, I-4): band gap 2.67 eV (single crystal, 0 K, temperature-dependent optical absorption).", "Measured on MnGa2Se4 (I-4): band gap 2.5 eV (single crystal, 298 K, optical absorption edge).", "Measured on MnGa2Se4 (I-4): volume 24.76 Å³/atom (diffraction)."], "structure": {"cell": {"a": 5.443, "c": 5.796}, "sites": [["Mn", "1a", 0, 0, 0], ["Ga", "2f", 0.5, 0, 0.5], ["Se", "4n", 0.2687, 0.2687, 0.2469]], "relaxed_in": "r²SCAN+rVV10", "before_relaxation": {"source": "a calculated one from the Alexandria database", "space_group": "P-42m", "cell": {"a": 5.524, "c": 5.86}, "sites": [["Mn", "1a", 0, 0, 0], ["Ga", "2f", 0.5, 0, 0.5], ["Se", "4n", 0.2669, 0.2669, 0.245]]}}, "notes_on_the_results": {"notes": ["Through its 4 Se, Mn shares corners with 8 Ga. Through its 4 Se, Ga shares corners with 4 Mn and 4 Ga (Ga–Se–Ga 105°).", "The formation energy is relative to antiferromagnetic δ-Mn (lower in r²SCAN+rVV10 than its usual form), α-Ga and trigonal Se.", "The crystal lies 11 meV per atom above another structure of this formula, a measured one (COD 7222755) in space group I-4. That structure has a formation energy of −0.770 eV per atom and 24.6 Å³ per atom, and is listed with 7 atoms in its primitive cell. On its own mesh of k-points, that structure's gap is 1.6 eV in r²SCAN+rVV10 (a full calculation may find another magnetic order, and a gap that differs by about 1 eV)."], "on_the_method": {"known_error": "On compounds with a large volume per atom in our tests, it missed measured formation enthalpies by 0.06 eV per atom and volumes by 1.7% on average. Its competing phases and elements may have used any of our builds. Put on one zero, their energies agreed within 0.13 meV per atom in nine of ten, but about one magnetic run in fifty ended in another state."}}, "run_times": {"relaxation_and_ground_state": ["The learned potential PET-OMat, first guess at the structure, which DFT may not use (7 atoms): 10 s on 4 vCPUs (AMD EPYC).", "r²SCAN+rVV10 single point, 10 runs (spin-polarised): from 11 s (7 atoms, 54 k-points) to 22 s (7 atoms, 256 k-points) on 4 vCPUs (AMD EPYC), summing to 2.6 min.", "r²SCAN+rVV10 single point (14 atoms, 128 k-points, spin-polarised): 14 s on 16 vCPUs (AMD EPYC).", "r²SCAN+rVV10 relaxation (7 atoms, 108 k-points, spin-polarised, 5 steps): 11 s on 16 vCPUs (AMD EPYC).", "r²SCAN+rVV10 single point with band energies, 2 runs (14 atoms, 128 k-points, spin-polarised): 13 s (bands at 35 k-points) and 15 s (bands at 14 k-points) on 16 vCPUs (AMD EPYC).", "Together these used 25 vCPU-minutes."]}}